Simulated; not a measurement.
{"series": "Ions by the loss of F from MFBr2, in the gas", "what_changes": "the central atom, M", "about": "These values are gathered from the members' own records, and the series may have further members that aren't given here. A pair of members is compared in the methods that have both. The methods disagree on it if two put it in opposite orders, each by more than any stated margin, and it's otherwise too close to tell if one is within that margin. Signs are counted likewise. A percentage is null where the mean size is within the margin. Agreement between methods doesn't show that they're right.", "quantities": [{"quantity": "the threshold at 0 K of dissociative attachment, with the electron on what is lost, in eV", "methods_and_checks": ["A threshold is the least energy that an electron has to bring for the parts at rest, with no barrier or resonance calculated, and a negative one means that the step gives out energy. Single points in PySCF, in a triple-zeta basis with diffuse functions (quadruple zeta for CCSD(T)), on ωB97X-D3(BJ) structures, with a shared spin–orbit shift and, unless the value is vertical, zero-point energy. A member may never have been made. Each ion has the lowest form that any start reached. Other isomers weren't searched for, and may lie lower. Thresholds of attachment aren't checked against measurements."], "members": [{"member": "e⁻ + BFBr2 → BBr2 + F⁻", "ωB97M-V": 3.77, "PBE0-D3(BJ)": 3.62, "r²SCAN-D4": 3.56, "B2GP-PLYP-D3(BJ)": 3.6, "CCSD(T)": 3.66}, {"member": "e⁻ + AlFBr2 → AlBr2 + F⁻", "ωB97M-V": 3.21, "PBE0-D3(BJ)": 3.03, "r²SCAN-D4": 3.1, "B2GP-PLYP-D3(BJ)": 3.12, "CCSD(T)": 3.26}, {"member": "e⁻ + GaFBr2 → GaBr2 + F⁻", "ωB97M-V": 1.74, "PBE0-D3(BJ)": 1.71, "r²SCAN-D4": 1.76, "B2GP-PLYP-D3(BJ)": 1.75, "CCSD(T)": 1.87}, {"member": "e⁻ + InFBr2 → InBr2 + F⁻", "ωB97M-V": 1.14, "PBE0-D3(BJ)": 1.06, "r²SCAN-D4": 1.11, "B2GP-PLYP-D3(BJ)": 1.03, "CCSD(T)": 1.18}, {"member": "e⁻ + CFBr2 → CBr2 + F⁻", "ωB97M-V": 0.91, "PBE0-D3(BJ)": 1.15, "r²SCAN-D4": 1.12, "B2GP-PLYP-D3(BJ)": 0.87, "CCSD(T)": 0.78}, {"member": "e⁻ + SiFBr2 → SiBr2 + F⁻", "ωB97M-V": 1.17, "PBE0-D3(BJ)": 1.41, "r²SCAN-D4": 1.59, "B2GP-PLYP-D3(BJ)": 1.29, "CCSD(T)": 1.29}, {"member": "e⁻ + GeFBr2 → GeBr2 + F⁻", "ωB97M-V": -0.1, "PBE0-D3(BJ)": 0.01, "r²SCAN-D4": 0.14, "B2GP-PLYP-D3(BJ)": -0.1, "CCSD(T)": -0.07}, {"member": "e⁻ + SnFBr2 → SnBr2 + F⁻", "ωB97M-V": -0.34, "PBE0-D3(BJ)": -0.28, "r²SCAN-D4": -0.13, "B2GP-PLYP-D3(BJ)": -0.47, "CCSD(T)": -0.37}, {"member": "e⁻ + PFBr2 → PBr2 + F⁻", "ωB97M-V": 1.61, "PBE0-D3(BJ)": 1.49, "r²SCAN-D4": 1.52, "B2GP-PLYP-D3(BJ)": 1.44, "CCSD(T)": 1.52}, {"member": "e⁻ + AsFBr2 → AsBr2 + F⁻", "ωB97M-V": 1.08, "PBE0-D3(BJ)": 1.07, "r²SCAN-D4": 1.12, "B2GP-PLYP-D3(BJ)": 1.02, "CCSD(T)": 1.1}, {"member": "e⁻ + SbFBr2 → SbBr2 + F⁻", "ωB97M-V": 1.17, "PBE0-D3(BJ)": 1.17, "r²SCAN-D4": 1.26, "B2GP-PLYP-D3(BJ)": 1.14, "CCSD(T)": 1.25}], "agreement": {"margin": 0.05, "all methods": {"on_each_member's_sign": {"agree": 10, "disagree": 1}, "on_each_pair's_order": {"agree": 47, "disagree": 3, "too_close_to_tell": 5}}, "PBE0-D3(BJ) against ωB97M-V": {"on_each_member's_sign": {"agree": 10, "disagree": 0, "too_close_to_tell": 1}, "on_each_pair's_order": {"agree": 48, "disagree": 2, "too_close_to_tell": 5}, "mean_difference": 0.00727, "mean_absolute_difference_as_percent_of_the_mean_size": 7.5, "mean_absolute_difference_in_changes_between_members_as_percent_of_their_mean_size": 12.5}, "r²SCAN-D4 against ωB97M-V": {"on_each_member's_sign": {"agree": 10, "disagree": 1}, "on_each_pair's_order": {"agree": 48, "disagree": 1, "too_close_to_tell": 6}, "mean_difference": 0.0718, "mean_absolute_difference_as_percent_of_the_mean_size": 10.3, "mean_absolute_difference_in_changes_between_members_as_percent_of_their_mean_size": 16.1}, "B2GP-PLYP-D3(BJ) against ωB97M-V": {"on_each_member's_sign": {"agree": 11, "disagree": 0}, "on_each_pair's_order": {"agree": 51, "disagree": 0, "too_close_to_tell": 4}, "mean_difference": -0.0609, "mean_absolute_difference_as_percent_of_the_mean_size": 5.7, "mean_absolute_difference_in_changes_between_members_as_percent_of_their_mean_size": 7.4}, "CCSD(T) against ωB97M-V": {"on_each_member's_sign": {"agree": 11, "disagree": 0}, "on_each_pair's_order": {"agree": 52, "disagree": 0, "too_close_to_tell": 3}, "mean_difference": 0.01, "mean_absolute_difference_as_percent_of_the_mean_size": 5.1, "mean_absolute_difference_in_changes_between_members_as_percent_of_their_mean_size": 7.8}}}, {"quantity": "the threshold at 0 K of dissociative ionisation, in eV", "methods_and_checks": ["A threshold is the least energy that an electron has to bring for the parts at rest, with no barrier or resonance calculated, and a negative one means that the step gives out energy. Single points in PySCF, in a triple-zeta basis with diffuse functions (quadruple zeta for CCSD(T)), on ωB97X-D3(BJ) structures, with a shared spin–orbit shift and, unless the value is vertical, zero-point energy. A member may never have been made. Each ion has the lowest form that any start reached. Other isomers weren't searched for, and may lie lower. The check that follows covers only the members that are marked as within it. On 16 measured thresholds of dissociative ionisation (of halomethanes, three hydrides and three carbonyls), ωB97M-V is off by a mean of 0.25 eV (2.1%), which passes the limit of 3% that was set beforehand, as do its trends."], "members": [{"member": "e⁻ + BFBr2 → BBr2⁺ + F + 2 e⁻", "ωB97M-V": 14.12, "PBE0-D3(BJ)": 14.05, "r²SCAN-D4": 14.09, "B2GP-PLYP-D3(BJ)": 14.02, "CCSD(T)": 14.12}, {"member": "e⁻ + AlFBr2 → AlBr2⁺ + F + 2 e⁻", "ωB97M-V": 14.03, "PBE0-D3(BJ)": 13.9, "r²SCAN-D4": 14.07, "B2GP-PLYP-D3(BJ)": 14.0, "CCSD(T)": 14.15}, {"member": "e⁻ + GaFBr2 → GaBr2⁺ + F + 2 e⁻", "ωB97M-V": 12.9, "PBE0-D3(BJ)": 12.79, "r²SCAN-D4": 12.99, "B2GP-PLYP-D3(BJ)": 12.88, "CCSD(T)": 13.01}, {"member": "e⁻ + InFBr2 → InBr2⁺ + F + 2 e⁻", "ωB97M-V": 12.27, "PBE0-D3(BJ)": 12.11, "r²SCAN-D4": 12.33, "B2GP-PLYP-D3(BJ)": 12.19, "CCSD(T)": 12.33}, {"member": "e⁻ + CFBr2 → CBr2⁺ + F + 2 e⁻", "ωB97M-V": 13.05, "PBE0-D3(BJ)": 13.0, "r²SCAN-D4": 12.99, "B2GP-PLYP-D3(BJ)": 12.88, "CCSD(T)": 12.96}, {"member": "e⁻ + SiFBr2 → SiBr2⁺ + F + 2 e⁻", "ωB97M-V": 13.78, "PBE0-D3(BJ)": 13.74, "r²SCAN-D4": 13.87, "B2GP-PLYP-D3(BJ)": 13.79, "CCSD(T)": 13.89}, {"member": "e⁻ + GeFBr2 → GeBr2⁺ + F + 2 e⁻", "ωB97M-V": 12.87, "PBE0-D3(BJ)": 12.77, "r²SCAN-D4": 12.94, "B2GP-PLYP-D3(BJ)": 12.83, "CCSD(T)": 12.93}, {"member": "e⁻ + SnFBr2 → SnBr2⁺ + F + 2 e⁻", "ωB97M-V": 12.48, "PBE0-D3(BJ)": 12.33, "r²SCAN-D4": 12.52, "B2GP-PLYP-D3(BJ)": 12.37, "CCSD(T)": 12.51}, {"member": "e⁻ + PFBr2 → PBr2⁺ + F + 2 e⁻", "ωB97M-V": 13.31, "PBE0-D3(BJ)": 13.2, "r²SCAN-D4": 13.27, "B2GP-PLYP-D3(BJ)": 13.19, "CCSD(T)": 13.27}, {"member": "e⁻ + AsFBr2 → AsBr2⁺ + F + 2 e⁻", "ωB97M-V": 12.83, "PBE0-D3(BJ)": 12.7, "r²SCAN-D4": 12.81, "B2GP-PLYP-D3(BJ)": 12.72, "CCSD(T)": 12.82}, {"member": "e⁻ + SbFBr2 → SbBr2⁺ + F + 2 e⁻", "ωB97M-V": 12.65, "PBE0-D3(BJ)": 12.49, "r²SCAN-D4": 12.64, "B2GP-PLYP-D3(BJ)": 12.55, "CCSD(T)": 12.67}], "agreement": {"margin": 0.05, "all methods": {"on_each_member's_sign": {"agree": 11, "disagree": 0}, "on_each_pair's_order": {"agree": 50, "disagree": 0, "too_close_to_tell": 5}}, "PBE0-D3(BJ) against ωB97M-V": {"on_each_member's_sign": {"agree": 11, "disagree": 0}, "on_each_pair's_order": {"agree": 53, "disagree": 0, "too_close_to_tell": 2}, "mean_difference": -0.11, "mean_absolute_difference_as_percent_of_the_mean_size": 0.8, "mean_absolute_difference_in_changes_between_members_as_percent_of_their_mean_size": 6.8}, "r²SCAN-D4 against ωB97M-V": {"on_each_member's_sign": {"agree": 11, "disagree": 0}, "on_each_pair's_order": {"agree": 50, "disagree": 0, "too_close_to_tell": 5}, "mean_difference": 0.0209, "mean_absolute_difference_as_percent_of_the_mean_size": 0.4, "mean_absolute_difference_in_changes_between_members_as_percent_of_their_mean_size": 8.9}, "B2GP-PLYP-D3(BJ) against ωB97M-V": {"on_each_member's_sign": {"agree": 11, "disagree": 0}, "on_each_pair's_order": {"agree": 50, "disagree": 0, "too_close_to_tell": 5}, "mean_difference": -0.0791, "mean_absolute_difference_as_percent_of_the_mean_size": 0.6, "mean_absolute_difference_in_changes_between_members_as_percent_of_their_mean_size": 8.5}, "CCSD(T) against ωB97M-V": {"on_each_member's_sign": {"agree": 11, "disagree": 0}, "on_each_pair's_order": {"agree": 50, "disagree": 0, "too_close_to_tell": 5}, "mean_difference": 0.0336, "mean_absolute_difference_as_percent_of_the_mean_size": 0.5, "mean_absolute_difference_in_changes_between_members_as_percent_of_their_mean_size": 10.9}}}, {"quantity": "the threshold at 0 K of dissociative attachment, with the electron on what remains, in eV", "methods_and_checks": ["A threshold is the least energy that an electron has to bring for the parts at rest, with no barrier or resonance calculated, and a negative one means that the step gives out energy. Single points in PySCF, in a triple-zeta basis with diffuse functions (quadruple zeta for CCSD(T)), on ωB97X-D3(BJ) structures, with a shared spin–orbit shift and, unless the value is vertical, zero-point energy. A member may never have been made. Each ion has the lowest form that any start reached. Other isomers weren't searched for, and may lie lower. Thresholds of attachment aren't checked against measurements."], "members": [{"member": "e⁻ + BFBr2 → BBr2⁻ + F", "ωB97M-V": 5.42, "PBE0-D3(BJ)": 5.39, "r²SCAN-D4": 5.46, "B2GP-PLYP-D3(BJ)": 5.46, "CCSD(T)": 5.29}, {"member": "e⁻ + AlFBr2 → AlBr2⁻ + F", "ωB97M-V": 3.96, "PBE0-D3(BJ)": 3.87, "r²SCAN-D4": 4.15, "B2GP-PLYP-D3(BJ)": 4.07, "CCSD(T)": 4.1}, {"member": "e⁻ + GaFBr2 → GaBr2⁻ + F", "ωB97M-V": 1.92, "PBE0-D3(BJ)": 1.9, "r²SCAN-D4": 2.05, "B2GP-PLYP-D3(BJ)": 2.03, "CCSD(T)": 2.05}, {"member": "e⁻ + InFBr2 → InBr2⁻ + F", "ωB97M-V": 1.17, "PBE0-D3(BJ)": 1.07, "r²SCAN-D4": 1.21, "B2GP-PLYP-D3(BJ)": 1.06, "CCSD(T)": 1.15}, {"member": "e⁻ + CFBr2 → CBr2⁻ + F", "ωB97M-V": 2.36, "PBE0-D3(BJ)": 2.35, "r²SCAN-D4": 2.32, "B2GP-PLYP-D3(BJ)": 2.28, "CCSD(T)": 2.2}, {"member": "e⁻ + SiFBr2 → SiBr2⁻ + F", "ωB97M-V": 3.16, "PBE0-D3(BJ)": 3.08, "r²SCAN-D4": 3.29, "B2GP-PLYP-D3(BJ)": 3.21, "CCSD(T)": 3.18}, {"member": "e⁻ + GeFBr2 → GeBr2⁻ + F", "ωB97M-V": 1.61, "PBE0-D3(BJ)": 1.58, "r²SCAN-D4": 1.74, "B2GP-PLYP-D3(BJ)": 1.65, "CCSD(T)": 1.63}, {"member": "e⁻ + SnFBr2 → SnBr2⁻ + F", "ωB97M-V": 1.27, "PBE0-D3(BJ)": 1.21, "r²SCAN-D4": 1.39, "B2GP-PLYP-D3(BJ)": 1.2, "CCSD(T)": 1.25}, {"member": "e⁻ + PFBr2 → PBr2⁻ + F", "ωB97M-V": 3.1, "PBE0-D3(BJ)": 3.02, "r²SCAN-D4": 3.18, "B2GP-PLYP-D3(BJ)": 3.04, "CCSD(T)": 2.99}, {"member": "e⁻ + AsFBr2 → AsBr2⁻ + F", "note": "The methods disagree on the spin of AsBr2⁻: the triplet is lower in PBE0-D3(BJ) and r²SCAN-D4, by up to 0.12 eV. The relaxed AsBr2⁻ is taken as the singlet in every method.", "ωB97M-V": 2.51, "PBE0-D3(BJ)": 2.5, "r²SCAN-D4": 2.67, "B2GP-PLYP-D3(BJ)": 2.53, "CCSD(T)": 2.5}, {"member": "e⁻ + SbFBr2 → SbBr2⁻ + F", "note": "The methods disagree on the spin of SbBr2⁻: the singlet is lower in ωB97M-V, by up to 0.03 eV. The relaxed SbBr2⁻ is taken as the triplet in every method.", "ωB97M-V": 2.55, "PBE0-D3(BJ)": 2.42, "r²SCAN-D4": 2.55, "B2GP-PLYP-D3(BJ)": 2.54, "CCSD(T)": 2.6}], "agreement": {"margin": 0.05, "all methods": {"on_each_member's_sign": {"agree": 11, "disagree": 0}, "on_each_pair's_order": {"agree": 54, "disagree": 1}}, "PBE0-D3(BJ) against ωB97M-V": {"on_each_member's_sign": {"agree": 11, "disagree": 0}, "on_each_pair's_order": {"agree": 54, "disagree": 0, "too_close_to_tell": 1}, "mean_difference": -0.0582, "mean_absolute_difference_as_percent_of_the_mean_size": 2.2, "mean_absolute_difference_in_changes_between_members_as_percent_of_their_mean_size": 3.4}, "r²SCAN-D4 against ωB97M-V": {"on_each_member's_sign": {"agree": 11, "disagree": 0}, "on_each_pair's_order": {"agree": 54, "disagree": 0, "too_close_to_tell": 1}, "mean_difference": 0.0891, "mean_absolute_difference_as_percent_of_the_mean_size": 3.7, "mean_absolute_difference_in_changes_between_members_as_percent_of_their_mean_size": 5.8}, "B2GP-PLYP-D3(BJ) against ωB97M-V": {"on_each_member's_sign": {"agree": 11, "disagree": 0}, "on_each_pair's_order": {"agree": 54, "disagree": 0, "too_close_to_tell": 1}, "mean_difference": 0.00364, "mean_absolute_difference_as_percent_of_the_mean_size": 2.4, "mean_absolute_difference_in_changes_between_members_as_percent_of_their_mean_size": 6.3}, "CCSD(T) against ωB97M-V": {"on_each_member's_sign": {"agree": 11, "disagree": 0}, "on_each_pair's_order": {"agree": 54, "disagree": 0, "too_close_to_tell": 1}, "mean_difference": -0.00818, "mean_absolute_difference_as_percent_of_the_mean_size": 2.8, "mean_absolute_difference_in_changes_between_members_as_percent_of_their_mean_size": 8.0}}}]}